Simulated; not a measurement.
{"formula": "CaGe2F6", "space_group": "C2/c", "property": "Bader charges", "method": {"name": "r²SCAN, with Bader's analysis of the density", "program": "our DFT code", "known_error": "In our tests on over 100 crystals, our DFT code's and VASP's mean charges of an element differed by 0.01 e in the median, and by about 0.3 e at most, in perchlorates, where our DFT code's match a calculation with all the electrons."}, "notes": ["A Bader charge is not an oxidation state: in a salt it's usually smaller, and in an alloy it also counts how the atoms share the space.", "Our own script averages the atoms' charges, and gives any maximum of the density on a bond between two like atoms of a non-metal or metalloid to those atoms.", "The remaining notes are on the crystal's structure and ground state.", "The gap of a halide in r²SCAN is typically 25 to 35% too narrow, by our tests."], "caution": "The crystal's structure or ground state is in some doubt; see the notes after the results.", "structure": {"cell": {"a": 11.062, "b": 8.427, "c": 8.383, "beta": 113.55}, "sites": [["Ca", "4e", 0, 0.236, 0.25], ["Ge", "8f", 0.3259, 0.3306, 0.232], ["F", "8f", 0.1204, -0.0384, 0.7029], ["F", "8f", 0.1589, 0.3834, 0.2176], ["F", "8f", 0.1229, 0.2279, 0.5378]], "relaxed_in": "r²SCAN", "starting_structure": "a calculated one from the Alexandria database"}, "values": {"mean_charges_e": {"Ca": 1.72, "Ge": 1.48, "F": -0.78}, "mean_basin_volumes_Å3": {"Ca": 12.1, "Ge": 23.2, "F": 17.5}}, "ground_state": {"method": "r²SCAN", "program": "our DFT code", "energy_above_hull_meV_per_atom": 62, "magnetic_order": "none"}, "notes_on_the_results": {"notes": ["The basins leave out 9% of the cell, where the density is under 0.001 electrons per bohr³.", "The remaining notes are on the crystal's structure and ground state.", "The crystal's relaxation moved far from the starting structure.", "Another structure of this formula, one built by analogy in space group P-1, lies 27 meV per atom below the crystal."]}, "run_times": {"this_property": ["Our DFT code, r²SCAN single point with Bader charges (18 atoms, 120 k-points): 13 s on 16 vCPUs (AMD EPYC)."]}}